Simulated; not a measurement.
{"formula": "CaAg3Au2", "space_group": "C2/m", "property": "plasma frequency and Fermi velocity", "method": {"name": "r²SCAN", "program": "The DFT code and BoltzTraP2 26.3.1", "known_error": "In our tests on 28 metals, its plasma frequencies missed the measured ones by 13% in the median and were mostly too high, most of all in the magnets Fe and FeSn, at 1.7 and 2.6 times the measured."}, "notes": ["BoltzTraP2 interpolated the bands from 1909 irreducible k-points. The sums over the Fermi surface are at 300 K, without spin–orbit coupling. The plasma frequency is Drude's, unscreened. All electrons are taken to have one mean free path λ, which isn't calculated. Correlations that make electrons heavier are left out."], "values": {"plasma_frequency_eV": 5.02, "rms_fermi_velocity_1e5_m_per_s": 8.29, "resistivity_times_mean_free_path_1e-16_ohm_m2": 17.1, "lowest_plasma_frequency_eV": 3.8, "highest_plasma_frequency_eV": 5.57, "resistivity_times_mean_free_path_along_best_axis_1e-16_ohm_m2": 14.4, "resistivity_times_mean_free_path_along_worst_axis_1e-16_ohm_m2": 26.5}, "structure": {"cell": {"a": 13.978, "b": 4.485, "c": 9.037, "beta": 122.14}, "sites": [["Ca", "4i", 0.1346, 0, 0.0096], ["Ag", "4i", 0.0584, 0, 0.3862], ["Ag", "4i", 0.2837, 0, 0.4463], ["Ag", "4i", 0.4221, 0, 0.3071], ["Au", "4i", 0.2111, 0, 0.7499], ["Au", "4i", 0.4339, 0, 0.8187]], "relaxed_in": "r²SCAN", "starting_structure": "a calculated one from the Alexandria database"}, "ground_state": {"method": "r²SCAN", "program": "dft", "energy_above_hull_meV_per_atom": 61, "magnetic_order": "none"}, "notes_on_the_results": {"notes": ["The plasma frequency is 5.57 eV at 7° from a, 5.49 along b and 3.80 at 7° from the normal to the ab plane, with a root mean square of 5.02. On their own k-mesh, these sums have 0.28 states per eV and atom at the Fermi level.", "The resistivity times λ is 14.4 × 10⁻¹⁶ Ω m² along b, 14.6 at 4° from a and 26.5 at 4° from the normal to the ab plane, with a harmonic mean of 17.1."]}, "run_times": {"this_property": ["r²SCAN single point with band energies, 9 runs (12 atoms, 200 k-points): from 17 s (bands at 88 k-points) to 58 s (bands at 320 k-points) on 16 vCPUs, summing to 3.9 min.", "BoltzTraP2, band interpolation and Boltzmann transport, 4 runs (12 atoms, 7 bands): from 8 s (88 irreducible k-points) to 23 s (1,909 irreducible k-points) on 4 vCPUs (Intel Xeon), summing to 52 s.", "Together these used 66 vCPU-minutes."]}}